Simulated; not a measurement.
{"material": "Cu(111) on TaN-ended TaN(0001) (ε-TaN structure)", "family": "metal films on conducting carbides and nitrides", "design": {"metal": "Cu(111)", "substrate": "epsilon-TaN(0001):TaN"}, "interface": "Cu(111) on TaN-ended TaN(0001) (ε-TaN structure)", "metal_structure": "fcc", "model": "A clean film on a clean face, at 0 K. It is strained to a common cell with at least six of its atoms to a layer, and never to a smaller one or a multiple of that, even where the two lattices match, so it usually meets the face at many different sites. The work of adhesion is the work to part them, or twice the metal's surface energy if that is less. The contact angle follows from it by the Young–Dupré equation.", "method": "r²SCAN+rVV10 with PAW at 450 eV, in the DFT code. The learned potential PET-MAD searched for the face's reconstruction and the film's placing, and DFT relaxed the lowest that it found, with the ceramic's lower half held and the film's outer layers rigid. There is no dipole correction. Each material's crystal and surface energy, and an insulator's band edges, were calculated once beforehand, and aren't among this design's timed runs.", "check_against_measurements": {"summary": "The work of adhesion was compared with published wetting, mostly read at second hand (Samsonov 1980, Xiao 1996, Nicholas 1998, Frage 2002, and others). Nearly all is of liquid drops, whose works were divided by 0.78, the median ratio of the liquids' measured tensions to the calculated surface energies. Only six pairs on these crystals were scored, too few for a verdict. Changes between Ag, Cu, Co and Ni on TiN were 0.89 J/m² off, against 1.68 for predicting none. The one change of substrate was 2.7 J/m² off, against a single doubtful angle for Co on ZrN, so the least change is supported only for a change of metal. On TiN and TiC, Ag, Cu, Co and Sn came out 0.5 to 1.2 J/m² too high. Pairs that reacted in the laboratory or were disputed were left out, though some are allowed here, such as Co on TiC. The angle was not scored, and the height is unchecked. Those six are all on the rock salt structure. Two that were found later, Cu on Mo₂C and Ag on Ti₂SnC, were missed by 0.1 and 0.2 J/m². The second was calculated to wet fully, so its value is just twice silver's surface energy. The other structures are unchecked, as are films of Sb, Bi and compounds.", "properties": {"work of adhesion": {"bar": "missed, with an error in a change of 1.30 J/m² where at most 0.45 was allowed, on 4 independent changes where 8 were needed", "least_change_taken_as_resolved": "1.5 J/m²"}}}, "warnings": ["This face's ending names its highest atoms, or an ionic crystal's highest cation, which needn't make up its whole outer plane."], "work_of_adhesion_J_per_m2": 2.08, "work_to_part_J_per_m2": 2.08, "work_to_part_before_sides_relax_J_per_m2": 2.62, "work_to_part_by_PET_MAD_J_per_m2": 1.56, "given_back_as_sides_relax_J_per_m2": {"film": 0.26, "ceramic": 0.28}, "contact_angle_degrees": 83, "metal_surface_energy_J_per_m2": 1.85, "ceramic_surface_energy_mean_of_both_faces_J_per_m2": 3.96, "first_layer_above_highest_ceramic_atom_angstrom": 2.02, "first_layer_to_nearest_ceramic_atom": {"Cu–Ta": {"least_angstrom": 2.55, "mean_angstrom": 2.85, "film_atoms": 13, "film_atoms_near_the_least": 6, "near_means_within_angstrom": 0.35}, "Cu–N": {"least_angstrom": 2.05, "mean_angstrom": 2.27, "film_atoms": 13, "film_atoms_near_the_least": 9, "near_means_within_angstrom": 0.35}}, "in_the_top_angstrom_of_a_cell_of_the_bare_face": "1 Ta and 3 N", "area_angstrom2": 70.0, "film_principal_strains": [-0.01, -0.01], "angle_as_laid_between_film_shortest_in_plane_bond_and_face_shortest_repeat_degrees": 16.1, "k_mesh": [3, 3, 1], "crystals": ["TaN is indexed in P-62m, with a = 5.189 Å, c = 2.904 Å, as DFT relaxed it. It started from the Crystallography Open Database's entry 2106407, which PET-MAD relaxed first."], "structure_relaxed_by_PET_MAD": {"cell_angstrom": [[7.784, 4.494, 0.0], [-7.784, 4.494, 0.0], [0.0, 0.0, 26.472]], "elements": ["Ta", "Ta", "Ta", "N", "N", "N", "N", "N", "N", "N", "N", "N", "Ta", "Ta", "Ta", "Ta", "Ta", "Ta", "Ta", "Ta", "Ta", "N", "N", "N", "N", "N", "N", "N", "N", "N", "Ta", "Ta", "Ta", "Ta", "Ta", "Ta", "Ta", "Ta", "Ta", "N", "N", "N", "N", "N", "N", "N", "N", "N", "Ta", "Ta", "Ta", "Ta", "Ta", "Ta", "Cu", "Cu", "Cu", "Cu", "Cu", "Cu", "Cu", "Cu", "Cu", "Cu", "Cu", "Cu", "Cu", "Cu", "Cu", "Cu", "Cu", "Cu", "Cu", "Cu", "Cu", "Cu", "Cu", "Cu", "Cu", "Cu", "Cu", "Cu", "Cu", "Cu", "Cu", "Cu", "Cu", "Cu", "Cu", "Cu", "Cu", "Cu", "Cu", "Cu", "Cu", "Cu", "Cu", "Cu", "Cu", "Cu", "Cu", "Cu", "Cu", "Cu", "Cu", "Cu"], "positions_angstrom": [[-2.587, 4.428, 12.633], [0.042, 0.038, 12.636], [2.53, 4.511, 12.632], [-0.623, 4.515, 12.671], [-5.76, 4.489, 12.656], [4.487, 4.461, 12.65], [-1.014, 1.697, 12.675], [1.577, 6.249, 12.66], [-3.522, 6.147, 12.651], [-3.617, 2.734, 12.662], [-0.981, 7.357, 12.651], [1.621, 2.768, 12.676], [-2.608, 1.485, 11.33], [-0.006, 6.005, 11.328], [2.607, 1.491, 11.328], [-0.004, 2.994, 11.334], [-5.193, 2.994, 11.311], [5.184, 2.994, 11.334], [-2.592, 4.484, 9.767], [0.006, 0.007, 9.767], [2.584, 4.495, 9.768], [-0.569, 4.497, 9.818], [-5.751, 4.498, 9.809], [4.608, 4.49, 9.818], [-1.016, 1.751, 9.818], [1.574, 6.251, 9.807], [-3.598, 6.239, 9.816], [-3.609, 2.732, 9.809], [-1.013, 7.246, 9.818], [1.581, 2.738, 9.818], [-2.594, 1.498, 8.369], [-0.0, 5.992, 8.369], [2.594, 1.498, 8.369], [-0.0, 2.996, 8.369], [-5.189, 2.996, 8.369], [5.189, 2.996, 8.369], [-2.595, 4.494, 6.877], [-0.0, 0.001, 6.877], [2.594, 4.494, 6.877], [-0.566, 4.495, 6.921], [-5.755, 4.495, 6.921], [4.623, 4.495, 6.921], [-1.014, 1.757, 6.923], [1.58, 6.251, 6.923], [-3.609, 6.251, 6.923], [-3.61, 2.737, 6.92], [-1.015, 7.231, 6.92], [1.58, 2.737, 6.92], [-2.594, 1.499, 5.5], [0.0, 5.993, 5.5], [2.595, 1.499, 5.5], [-0.002, 2.997, 5.5], [2.592, 7.49, 5.5], [5.187, 2.997, 5.5], [-1.178, 7.726, 14.693], [0.59, 9.517, 15.056], [-1.704, 10.273, 14.653], [-4.107, 11.042, 14.597], [1.231, 7.01, 14.597], [2.31, 11.362, 14.649], [-0.013, 11.976, 14.533], [-2.439, 12.694, 15.055], [2.854, 8.898, 14.595], [-3.524, 8.599, 14.694], [1.821, 13.724, 15.053], [7.15, 9.804, 14.65], [4.678, 10.625, 14.693], [-0.184, 6.775, 16.746], [1.598, 8.485, 16.889], [-0.869, 9.177, 16.88], [-3.206, 9.941, 16.748], [-5.578, 10.629, 16.884], [3.344, 10.235, 16.744], [0.999, 10.991, 16.862], [-1.379, 11.596, 16.863], [3.936, 7.837, 16.883], [5.176, 11.979, 16.766], [2.841, 12.641, 16.882], [0.335, 13.353, 16.861], [5.767, 9.628, 16.882], [0.779, 5.759, 18.916], [2.575, 7.488, 18.916], [0.18, 8.179, 18.916], [-2.215, 8.87, 18.916], [-4.61, 9.562, 18.916], [4.371, 9.216, 18.916], [1.976, 9.908, 18.916], [-0.419, 10.599, 18.916], [-2.814, 11.29, 18.916], [6.167, 10.945, 18.916], [3.772, 11.636, 18.916], [1.378, 12.327, 18.916], [-1.017, 13.019, 18.916], [-1.217, 7.834, 20.972], [0.579, 9.562, 20.972], [-1.816, 10.253, 20.972], [-4.211, 10.945, 20.972], [1.178, 7.142, 20.972], [2.375, 11.29, 20.972], [-0.02, 11.982, 20.972], [-2.414, 12.673, 20.972], [2.974, 8.87, 20.972], [-3.612, 8.525, 20.972], [1.777, 13.71, 20.972], [7.165, 9.908, 20.972], [4.77, 10.599, 20.972]]}, "structure_relaxed_by_DFT": {"cell_angstrom": [[7.784, 4.494, 0.0], [-7.784, 4.494, 0.0], [0.0, 0.0, 26.472]], "elements": ["Ta", "Ta", "Ta", "N", "N", "N", "N", "N", "N", "N", "N", "N", "Ta", "Ta", "Ta", "Ta", "Ta", "Ta", "Ta", "Ta", "Ta", "N", "N", "N", "N", "N", "N", "N", "N", "N", "Ta", "Ta", "Ta", "Ta", "Ta", "Ta", "Ta", "Ta", "Ta", "N", "N", "N", "N", "N", "N", "N", "N", "N", "Ta", "Ta", "Ta", "Ta", "Ta", "Ta", "Cu", "Cu", "Cu", "Cu", "Cu", "Cu", "Cu", "Cu", "Cu", "Cu", "Cu", "Cu", "Cu", "Cu", "Cu", "Cu", "Cu", "Cu", "Cu", "Cu", "Cu", "Cu", "Cu", "Cu", "Cu", "Cu", "Cu", "Cu", "Cu", "Cu", "Cu", "Cu", "Cu", "Cu", "Cu", "Cu", "Cu", "Cu", "Cu", "Cu", "Cu", "Cu", "Cu", "Cu", "Cu", "Cu", "Cu", "Cu", "Cu", "Cu", "Cu", "Cu"], "positions_angstrom": [[-2.609, 4.448, 12.53], [0.047, 0.012, 12.53], [2.56, 4.53, 12.53], [-0.632, 4.509, 12.633], [-5.749, 4.501, 12.622], [4.522, 4.463, 12.614], [-0.995, 1.694, 12.634], [1.57, 6.253, 12.623], [-3.534, 6.18, 12.613], [-3.605, 2.728, 12.623], [-0.992, 7.333, 12.614], [1.626, 2.786, 12.632], [-2.602, 1.482, 11.335], [-0.011, 6.007, 11.335], [2.612, 1.5, 11.335], [-0.001, 2.996, 11.339], [-5.189, 2.996, 11.321], [5.188, 2.996, 11.332], [-2.593, 4.483, 9.753], [0.008, 0.007, 9.754], [2.584, 4.498, 9.753], [-0.563, 4.493, 9.812], [-5.741, 4.499, 9.803], [4.619, 4.491, 9.808], [-1.015, 1.76, 9.812], [1.569, 6.26, 9.803], [-3.604, 6.249, 9.808], [-3.612, 2.723, 9.803], [-1.015, 7.236, 9.808], [1.578, 2.735, 9.812], [-2.594, 1.498, 8.369], [0.0, 5.992, 8.369], [2.594, 1.498, 8.369], [0.0, 2.996, 8.369], [-5.189, 2.996, 8.369], [5.189, 2.996, 8.369], [-2.595, 4.494, 6.877], [-0.0, 0.001, 6.877], [2.594, 4.494, 6.877], [-0.566, 4.495, 6.921], [-5.755, 4.495, 6.921], [4.623, 4.495, 6.921], [-1.014, 1.757, 6.923], [1.58, 6.251, 6.923], [-3.609, 6.251, 6.923], [-3.61, 2.737, 6.92], [-1.015, 7.231, 6.92], [1.58, 2.737, 6.92], [-2.594, 1.499, 5.5], [0.0, 5.993, 5.5], [2.595, 1.499, 5.5], [-0.002, 2.997, 5.5], [2.592, 7.49, 5.5], [5.187, 2.997, 5.5], [-1.172, 7.732, 14.617], [0.602, 9.536, 14.958], [-1.687, 10.269, 14.565], [-4.113, 11.037, 14.547], [1.224, 7.02, 14.548], [2.312, 11.387, 14.566], [-0.011, 11.982, 14.44], [-2.438, 12.674, 14.956], [2.859, 8.902, 14.547], [-3.529, 8.605, 14.618], [1.803, 13.736, 14.956], [7.129, 9.796, 14.569], [4.676, 10.621, 14.618], [-0.184, 6.771, 16.665], [1.595, 8.485, 16.789], [-0.862, 9.18, 16.774], [-3.197, 9.945, 16.665], [-5.571, 10.628, 16.789], [3.345, 10.242, 16.664], [0.999, 10.989, 16.771], [-1.378, 11.602, 16.77], [3.94, 7.844, 16.788], [5.178, 11.981, 16.683], [2.84, 12.647, 16.774], [0.343, 13.354, 16.77], [5.769, 9.624, 16.774], [0.785, 5.759, 18.819], [2.581, 7.487, 18.819], [0.186, 8.178, 18.819], [-2.208, 8.87, 18.819], [-4.603, 9.561, 18.819], [4.378, 9.215, 18.819], [1.983, 9.907, 18.819], [-0.412, 10.598, 18.819], [-2.807, 11.29, 18.819], [6.174, 10.944, 18.819], [3.779, 11.635, 18.819], [1.384, 12.326, 18.819], [-1.011, 13.018, 18.819], [-1.211, 7.833, 20.874], [0.586, 9.561, 20.874], [-1.809, 10.252, 20.874], [-4.204, 10.944, 20.874], [1.184, 7.141, 20.874], [2.382, 11.29, 20.874], [-0.013, 11.981, 20.874], [-2.408, 12.672, 20.874], [2.98, 8.87, 20.874], [-3.606, 8.524, 20.874], [1.783, 13.709, 20.874], [7.172, 9.907, 20.874], [4.777, 10.598, 20.874]]}, "run_times": ["search of a film's placings with PET-MAD (106 atoms): 86 s on 16 vCPUs (AMD EPYC).", "r²SCAN+rVV10 relaxation of a slab, 5 runs (52 to 106 atoms): 59 to 235 s each on 16 vCPUs (AMD EPYC)."]}